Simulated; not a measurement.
{"formula": "KTlGeF6", "space_group": "P312", "property": "relaxed structure and formation energy", "method": {"name": "r²SCAN", "program": "our DFT code", "known_error": "On oxides and halides in our tests, it missed measured formation enthalpies by 0.07 eV per atom and volumes by 1% on average. Its competing phases and elements may have used any of our builds. Put on one zero, their energies agreed within 0.13 meV per atom in nine of ten, but about one magnetic run in fifty ended in another state."}, "notes": ["A learned potential took the relaxation's first steps, and DFT finished it. No distortion of lower symmetry was looked for, except any that an order of spins or orbitals brings, so the crystal may be unstable against one.", "The values with spin–orbit coupling rest on a further run, with no atom moved. All the others leave it out. In our tests on six compounds, our DFT code and VASP differed by 0.01 eV per atom on average in the coupling's effect on the formation energy.", "The hull is built from a list of measured and predicted phases of these elements, in the same method. Most of those were relaxed by a learned potential and then loosely by DFT, which in a few left the potential's cell as it was.", "Without spin–orbit coupling, which lowers free atoms of Tl, Pb, Bi and Po, the cohesive energy is too high.", "The formation energy is relative to bcc K, hcp Tl, diamond Ge and F₂ molecules.", "Our list of phases has no other structure of this formula, so none was compared.", "Without spin–orbit coupling, the gap in r²SCAN of a halide of Tl or Pb is typically about 10% too narrow.", "With spin–orbit coupling a gap in r²SCAN is usually too narrow, so it needn't be nearer the real one than the gap without."], "values": {"formation_energy_eV_per_atom": -2.674, "energy_above_hull_meV_per_atom": 57, "cohesive_energy_eV_per_atom": 4.02, "band_gap_eV": 5.55, "gap_is_direct": false, "least_direct_gap_eV": 5.62, "density_g_per_cm3": 4.25, "volume_Å3_per_atom": 18.67, "magnetic_order": "none", "formation_energy_with_spin_orbit_eV_per_atom": -2.651, "band_gap_with_spin_orbit_eV": 5.3, "least_direct_gap_with_spin_orbit_eV": 5.38, "dimensions_of_bonding": 3, "is_polar": false, "nearest_neighbours_Å": {"Ge–F": 1.81, "K–F": 2.6, "Tl–F": 2.83}, "neighbours": {"K": "6 F at 2.60 Å", "Tl": "6 F at 2.83 Å", "Ge": "6 F at 1.81 Å [GeF₆ octahedron]", "F": "1 Ge at 1.81 Å, 1 K at 2.60 Å and 1 Tl at 2.83 Å"}, "shortest_distances_of_other_pairs_Å": {"K–Ge": 3.55}, "lowest_mixture_of_other_formulas": [{"formula": "K2GeF6", "space_group": "P-3m1", "share_of_atoms": 0.5, "formation_energy_eV_per_atom": -3.001, "structure_is_from": "the Materials Project"}, {"formula": "Tl2GeF6", "space_group": "P-3m1", "share_of_atoms": 0.5, "formation_energy_eV_per_atom": -2.462, "structure_is_from": "the Materials Project"}], "energy_above_that_mixture_meV_per_atom": 57}, "structure": {"cell": {"a": 6.143, "c": 5.142}, "sites": [["K", "1a", 0, 0, 0], ["Tl", "1d", "1/3", "2/3", 0.5], ["Ge", "1e", "2/3", "1/3", 0], ["F", "6l", 0.4254, 0.091, 0.7992]], "relaxed_in": "r²SCAN", "before_relaxation": {"source": "a calculated one from the Alexandria database", "space_group": "P312", "cell": {"a": 6.223, "c": 5.279}, "sites": [["K", "1a", 0, 0, 0], ["Tl", "1d", "1/3", "2/3", 0.5], ["Ge", "1e", "2/3", "1/3", 0], ["F", "6l", 0.4242, 0.0895, 0.8012]]}}, "notes_on_the_results": {"notes": ["Through its 6 F, Tl shares corners with 6 Ge. Through its 6 F, Ge shares corners with 6 Tl. That count leaves out K.", "No moments survive from a start with parallel spins.", "The band gap is indirect, from a point near k = (0.33, 0.33, 0.21) to A. The least direct gap lies at A. Here k is in the reciprocal axes of the conventional cell."]}, "run_times": {"relaxation_and_ground_state": ["The learned potential PET-MAD, first guess at the structure, which DFT may not use (9 atoms): 13 s on 4 vCPUs (AMD EPYC).", "Our DFT code, r²SCAN single point, 2 runs (9 atoms): 5 s (4×4×4 k-mesh) and 15 s (80 k-points, spin-polarised) on 4 vCPUs (Intel Xeon).", "Our DFT code, r²SCAN relaxation (9 atoms, 80 k-points, 7 steps): 10 s on 4 vCPUs (Intel Xeon).", "Our DFT code, r²SCAN relaxation (9 atoms, 288 k-points, 2 steps): 6 s on 16 vCPUs (Intel Xeon).", "Our DFT code, r²SCAN single point with band energies, 3 runs (9 atoms, 80 k-points): from 11 s (bands at 12 k-points) to 21 s (bands at 67 k-points) on 4 vCPUs (Intel Xeon), summing to 45 s.", "Our DFT code, r²SCAN+SOC single point with band energies (9 atoms, 4×4×4 k-mesh, bands at 9 k-points): 14 s on 4 vCPUs (Intel Xeon).", "Our DFT code, r²SCAN+SOC single point with band energies (9 atoms, 4×4×4 k-mesh, with a search for the band edges over many further k-points): 9 s on 16 vCPUs (Intel Xeon).", "Together these used 11 vCPU-minutes."]}}